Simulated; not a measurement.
{"formula": "BaPuF6", "space_group": "Fm-3m", "property": "magnetic ground state among collinear orders", "method": {"name": "r²SCAN", "program": "dft", "known_error": "On compounds of Ce, Yb and the actinides in our tests, it told rightly whether a magnet has a net moment or is an antiferromagnet in 29 of 41, and gave moments to 30 of 43 that have no magnetic order."}, "notes": ["The moments are spins alone, and a site's is that within a sphere whose radius is about 0.4 of its atom's shortest bond.", "The values with spin–orbit coupling rest on a further run, with no atom moved and the spins started along c. All the others leave it out. A small change in an actinide's spin doesn't show that the coupling matters little.", "A partly filled 5f shell has several states in r²SCAN, and a calculation can end in one that is up to 0.1 eV per atom above the lowest, with another gap and another ranking of the magnetic orders.", "The moments on plutonium are the spins alone, without the orbital moment, which opposes the spin and is usually as large or larger. The real moments on plutonium, and their order, may be quite different, or they may vanish.", "r²SCAN puts the filled 5f levels of plutonium too high and the empty ones too low, so the real gap may be much wider than r²SCAN's, as it was by 1.5 to 2 eV in our tests of three dioxides.", "With spin–orbit coupling a gap in r²SCAN is usually too narrow, so it needn't be nearer the real one than the gap without."], "caution": "Some of these results are doubtful; see the notes after them.", "structure": {"cell": {"a": 9.487}, "sites": [["Ba", "4a", 0, 0, 0], ["Pu", "4b", 0.5, 0.5, 0.5], ["F", "24e", 0.2734, 0, 0]], "relaxed_in": "r²SCAN", "starting_structure": "a calculated one from the Alexandria database"}, "values": {"magnetic_order": "ferromagnetic", "kind_of_order_is_decided_in_this_method": false, "net_moment_μB_per_formula_unit": 4.0, "magnetisation_T": 0.22, "site_moments_μB": {"Pu": 3.56}, "with_spin_orbit": {"sizes_of_spin_moments_μB": {"Pu": 3.4}, "net_spin_moment_μB_per_formula_unit": 3.85}, "without_it_on_the_same_k_points": {"sizes_of_spin_moments_μB": {"Pu": 3.56}, "net_spin_moment_μB_per_formula_unit": 4.0}, "list_of_orders": [{"order": "spins opposed in half of the Pu–Pu pairs at 6.71 Å", "energy_meV_per_magnetic_atom": -0.2}, {"order": "parallel spins", "energy_meV_per_magnetic_atom": 0}, {"order": "spins opposed in 2/3 of the Pu–Pu pairs at 6.71 Å", "energy_meV_per_magnetic_atom": 0.2}]}, "ground_state": {"method": "r²SCAN", "program": "dft", "energy_above_hull_meV_per_atom": 111}, "notes_on_the_results": {"notes": ["By their coarse meshes of k-points, the list's energies can be several meV off.", "The lowest orders that were compared lie within 1 meV per magnetic atom of each other, so in this method the crystal would order only below about 10 K, if at all, unless other pairs of spins couple more strongly.", "The crystal lies 111 meV per atom above another structure of this formula, one from our own calculations in space group Cmme.", "The magnetic order is undecided, since the lowest states are too close to rank with confidence. One of them has opposed spins and no net moment, and the values are for another.", "No state is clearly lower than this one, of those found from three collinear starts. The list's distances and energies, per Pu, are from rougher runs with fewer k-points, on the structure relaxed from parallel spins. With the full k-points, and relaxed only where that promised a gain, the best other state lies 0.2 meV per Pu lower. That is so slight that parallel spins are shown by convention."]}}